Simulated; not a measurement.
{"material": "amorphous SiO₂/largely crystalline HfO₂ with an oxide layer of 75% Ti and 25% Sr", "family": "dipole layers between amorphous silica and largely crystalline hafnia", "design": {"dopant": "Ti", "codopant": "Sr", "share": 25}, "added_cations_1e14_per_cm2": {"Sr": 1.81, "Ti": 5.44}, "method": "Learned potentials made this structure. NEP89 quenched the two films, and PET-MAD relaxed them, and then, with every mass set to 25 u, melted the middle of the stack at 5000 K, held it at 3200 K for 4.5 ps, cooled it to 1400 K in 9 ps and then to 100 K, and relaxed it. r²SCAN at 500 eV (PAW, Γ point, dipole correction) then relaxed it for up to 12 steps, towards 0.12 eV/Å. Atoms tagged 0 stayed where the potentials put them, and those tagged 2 moved as one body. The undoped stacks' and crystalline oxides' values were calculated beforehand in the DFT code, with the same PAW files. A threshold shift is the vacuum step of a blank, which is the same stack with a layer of HfO₂, less this stack's.", "check_against_measurements": "This method missed its check: for six elements, differences between mean shifts were 0.32 V off, where 0.25 was allowed and predicting no change gives 0.44. That supports a large change's direction, and not its size. The other quantities are unchecked. Measured with Sr alone, in other stacks: the most negative of five caps of unknown dose (Kirsch et al., Applied Physics Letters, 2008), whose shifts were 0.25 to 0.6 V in size (Sivasubramani et al., VLSI Symposium 2007). Measured with Ti alone, in other stacks: about +0.25 V for 1 nm of its oxide (Maeng et al., Applied Physics Letters 96, 082905, 2010).", "limits": "There is no silicon channel, gate metal or fixed charge, and the layer was put at the interface by hand. The potentials have no explicit long-range electrostatics. PET-MAD's energies favour large dipoles more than r²SCAN's do, so it probably exaggerates differences between layers. The slab's free faces can set its gap. The melt's height is fixed by an assumed volume for each oxide, which the added thickness mostly repeats.", "note": "This is one small glass. Its step scatters from glass to glass by 0.6 to 1.2 V, depending on the layer, so only the mean of many is a prediction. A state's shares are as the DFT code divides it among the atoms, and another division would give other shares.", "zero_of_the_shifts": "The blank only adds HfO₂ to HfO₂, which should shift nothing, yet its vacuum step lies 0.26 ± 0.05 V from that of the stack with no layer, for an unknown cause. So the zero of these shifts is unsure by about that much, and those from the blank were mostly more negative than the measured ones.", "threshold_shift_of_all_cells_V": {"mean": -0.443, "standard_error": 0.079, "cells": 128, "mean_from_the_stack_with_no_layer": -0.178}, "r2SCAN": {"vacuum_step_hafnia_less_silica_eV": -1.976, "slab_gap_eV": 2.804, "highest_filled_state_shares": {"O": 0.94, "Si": 0.05, "Hf": 0.0, "Ti": 0.0, "Sr": 0.01}, "lowest_empty_state_shares": {"O": 0.2, "Si": 0.01, "Hf": 0.04, "Ti": 0.76, "Sr": 0.0}, "threshold_shift_V": 0.476, "largest_force_left_eV_per_angstrom": 0.442, "dopants": {"Sr": {"effective_coordination_number": 5.52, "oxygen_bond_angstrom": 2.571, "share_of_its_oxygens_on_Si": 0.83, "share_of_its_oxygens_on_Hf": 0.08}, "Ti": {"effective_coordination_number": 4.56, "oxygen_bond_angstrom": 1.879, "share_of_its_oxygens_on_Si": 0.32, "share_of_its_oxygens_on_Hf": 0.64}}, "Si_O_Si_bridges": 38, "oxygens_on_one_Si": 20, "O_O_bonds": 0}, "structure_from_the_learned_potentials": {"cell_angstrom": [10.5, 10.5, 29.0], "elements": "O Si O O O O Si O O O Si O O O Si O O Si O Si O Si O O O Si O Si Si O Si Si O O O O Si O O O O O Si O O O O O Si Si Si Si O O O O O O O O Si O O Si Si Si O O Si O Si O O Hf O Hf Hf Hf Hf O Hf O Hf Hf O O Hf O Hf O Hf O Hf O O Hf O O O Hf O Hf O O O O O O O O O O Hf O O O O O O O O O O O Hf Hf Hf O Hf O O Hf O O O O Hf O Hf O Hf O O O Ti Sr O Sr O Ti Ti O O O O O O O O O Ti Ti Ti O O O", "tags": "0101000010011010010001010111010000100011110111101101010110111110100100111122112212211212121122221111122122211221212221111222122111121211122221211111111111111111111111", "positions_angstrom": [[2.121, 7.28, 5.261], [6.857, 8.699, 9.93], [10.264, 1.556, 7.996], [3.647, 5.28, 13.65], [2.691, 8.242, 7.75], [8.355, 8.876, 6.816], [4.831, 10.38, 6.145], [0.05, 10.174, 6.035], [9.023, 0.095, 12.604], [6.27, 8.581, 8.383], [0.687, 0.964, 6.772], [3.983, 0.053, 13.444], [1.399, 2.464, 9.936], [10.127, 7.461, 5.632], [1.245, 7.615, 11.547], [0.096, 8.623, 8.048], [5.405, 4.219, 6.411], [5.046, 4.696, 10.108], [1.073, 3.748, 7.601], [0.381, 2.865, 8.755], [3.674, 9.359, 5.566], [0.364, 3.841, 13.32], [3.021, 3.514, 5.738], [7.629, 7.289, 10.286], [0.8, 4.905, 5.277], [5.795, 2.842, 15.454], [0.319, 5.392, 13.663], [8.922, 3.386, 10.842], [0.868, 6.426, 5.845], [5.63, 3.237, 10.176], [1.425, 3.586, 6.026], [3.498, 0.993, 8.367], [4.831, 1.484, 5.671], [4.603, 10.494, 7.737], [8.07, 9.852, 10.146], [6.742, 6.724, 6.654], [9.913, 8.779, 6.586], [4.023, 2.496, 7.969], [3.085, 0.649, 9.931], [1.839, 1.048, 12.269], [10.094, 7.067, 18.27], [8.416, 8.52, 14.166], [6.857, 8.356, 6.898], [3.555, 4.622, 10.844], [2.25, 6.438, 12.006], [9.715, 3.686, 9.47], [5.68, 5.836, 11.178], [1.055, 6.288, 7.463], [2.839, 4.946, 12.274], [7.298, 6.046, 11.272], [1.317, 7.613, 8.353], [0.646, 7.077, 16.971], [0.813, 2.128, 5.622], [2.051, 8.94, 12.054], [2.126, 0.716, 7.515], [8.358, 1.833, 10.771], [1.388, 0.308, 15.01], [6.137, 9.443, 5.902], [0.133, 0.272, 10.502], [1.324, 7.464, 9.934], [8.053, 10.054, 13.775], [7.916, 4.619, 10.857], [7.989, 0.071, 15.355], [5.452, 5.758, 7.024], [9.062, 0.338, 10.962], [3.242, 7.932, 6.233], [4.287, 6.706, 6.417], [5.646, 9.103, 10.883], [4.372, 2.923, 6.426], [5.309, 5.519, 8.631], [1.599, 1.046, 10.69], [9.037, 4.41, 17.873], [6.685, 1.916, 18.605], [3.158, 4.935, 15.63], [2.629, 3.392, 21.718], [4.379, 4.806, 22.204], [6.369, 8.747, 19.65], [8.528, 8.722, 16.232], [4.379, 10.053, 22.217], [6.133, 5.918, 21.924], [4.938, 0.683, 18.098], [9.628, 3.388, 21.722], [0.879, 4.803, 22.204], [2.662, 8.881, 19.33], [10.179, 7.67, 15.735], [2.629, 0.666, 21.921], [8.379, 1.006, 18.016], [4.378, 8.679, 23.689], [7.654, 5.995, 18.316], [7.875, 3.431, 23.676], [9.369, 6.69, 13.797], [8.002, 7.374, 19.786], [9.63, 2.137, 23.306], [2.628, 8.64, 21.734], [4.376, 3.434, 23.675], [0.88, 10.052, 22.217], [2.414, 3.153, 15.457], [4.294, 2.127, 19.391], [9.672, 1.948, 16.839], [9.61, 8.624, 19.582], [6.554, 9.957, 18.0], [7.881, 4.804, 22.207], [0.879, 6.238, 23.735], [8.047, 9.941, 20.096], [4.38, 0.995, 23.734], [6.126, 3.394, 21.72], [6.127, 8.641, 21.734], [0.889, 9.544, 20.017], [9.344, 1.953, 19.46], [0.88, 0.994, 23.736], [0.882, 3.432, 23.674], [7.468, 7.26, 16.83], [2.629, 7.385, 23.313], [5.117, 1.503, 16.267], [7.885, 6.238, 23.737], [9.629, 0.661, 21.926], [6.131, 0.666, 21.923], [6.053, 4.771, 18.163], [7.336, 2.914, 15.992], [2.724, 8.477, 14.623], [5.73, 7.094, 18.846], [9.63, 5.916, 21.919], [9.627, 8.637, 21.732], [4.379, 6.239, 23.733], [5.949, 3.454, 19.631], [7.878, 10.051, 22.219], [6.13, 2.142, 23.304], [7.857, 4.49, 20.094], [2.587, 3.346, 19.313], [3.458, 9.877, 17.687], [3.986, 6.737, 16.651], [2.63, 2.142, 23.303], [4.509, 9.757, 19.987], [2.628, 5.918, 21.919], [5.032, 9.325, 15.64], [5.76, 2.12, 14.001], [1.115, 1.904, 16.136], [7.88, 0.992, 23.739], [9.631, 7.384, 23.313], [0.879, 8.679, 23.689], [6.131, 7.387, 23.315], [4.316, 4.656, 20.097], [7.874, 8.678, 23.69], [5.021, 4.18, 15.719], [2.191, 10.17, 13.489], [5.531, 1.211, 11.355], [3.12, 7.0, 19.36], [4.482, 7.785, 12.57], [9.791, 3.379, 12.198], [4.276, 5.96, 18.442], [9.572, 3.674, 19.637], [1.823, 3.715, 12.602], [6.528, 10.152, 13.264], [8.691, 5.241, 15.22], [9.341, 9.699, 17.827], [10.299, 7.573, 12.214], [7.706, 6.337, 12.79], [0.804, 4.275, 19.967], [1.783, 2.074, 18.064], [3.214, 4.497, 17.835], [3.439, 8.475, 16.215], [8.956, 3.732, 16.012], [5.356, 0.279, 14.584], [1.355, 5.776, 16.402], [10.396, 3.06, 14.716], [1.737, 8.232, 17.416]]}, "structure_after_r2SCAN": {"cell_angstrom": [10.5, 10.5, 29.0], "elements": "O Si O O O O Si O O O Si O O O Si O O Si O Si O Si O O O Si O Si Si O Si Si O O O O Si O O O O O Si O O O O O Si Si Si Si O O O O O O O O Si O O Si Si Si O O Si O Si O O Hf O Hf Hf Hf Hf O Hf O Hf Hf O O Hf O Hf O Hf O Hf O O Hf O O O Hf O Hf O O O O O O O O O O Hf O O O O O O O O O O O Hf Hf Hf O Hf O O Hf O O O O Hf O Hf O Hf O O O Ti Sr O Sr O Ti Ti O O O O O O O O O Ti Ti Ti O O O", "tags": "0101000010011010010001010111010000100011110111101101010110111110100100111122112212211212121122221111122122211221212221111222122111121211122221211111111111111111111111", "positions_angstrom": [[2.121, 7.28, 5.261], [7.059, 8.586, 9.848], [10.264, 1.556, 7.996], [4.019, 5.364, 13.37], [2.691, 8.242, 7.75], [8.355, 8.876, 6.816], [4.831, 10.38, 6.145], [0.05, 10.174, 6.035], [9.339, -0.047, 12.298], [6.27, 8.581, 8.383], [0.687, 0.964, 6.772], [4.305, 0.497, 13.119], [1.456, 2.485, 9.896], [10.127, 7.461, 5.632], [1.439, 7.767, 11.544], [0.096, 8.623, 8.048], [5.405, 4.219, 6.411], [5.175, 4.711, 10.062], [1.073, 3.748, 7.601], [0.381, 2.865, 8.755], [3.674, 9.359, 5.566], [0.477, 3.815, 13.018], [3.021, 3.514, 5.738], [7.814, 7.149, 10.178], [0.8, 4.905, 5.277], [6.414, 3.29, 15.066], [-0.198, 5.241, 13.104], [9.007, 3.246, 10.84], [0.868, 6.426, 5.845], [5.759, 3.261, 10.112], [1.425, 3.586, 6.026], [3.498, 0.993, 8.367], [4.831, 1.484, 5.671], [4.603, 10.494, 7.737], [8.283, 9.73, 9.89], [6.742, 6.724, 6.654], [9.913, 8.779, 6.586], [4.023, 2.496, 7.969], [3.17, 0.665, 9.931], [1.864, 1.107, 12.221], [10.889, 7.235, 17.869], [8.471, 8.683, 14.082], [6.857, 8.356, 6.898], [3.641, 4.784, 10.664], [2.323, 6.526, 12.066], [9.719, 3.696, 9.466], [5.875, 5.784, 11.147], [1.055, 6.288, 7.463], [3.019, 5.074, 12.126], [7.482, 5.997, 11.297], [1.317, 7.613, 8.353], [1.296, 7.49, 16.494], [0.813, 2.128, 5.622], [2.368, 9.046, 11.93], [2.126, 0.716, 7.515], [8.443, 1.708, 10.58], [2.083, 0.488, 14.98], [6.137, 9.443, 5.902], [0.326, 0.204, 10.271], [1.356, 7.495, 9.947], [8.362, 10.213, 13.533], [8.102, 4.512, 11.15], [8.643, 0.449, 14.951], [5.452, 5.758, 7.024], [9.249, 0.238, 10.703], [3.242, 7.932, 6.233], [4.287, 6.706, 6.417], [5.958, 9.028, 10.902], [4.372, 2.923, 6.426], [5.309, 5.519, 8.631], [1.682, 1.059, 10.634], [10.03, 4.481, 17.627], [7.599, 2.214, 18.274], [3.753, 5.189, 15.39], [3.598, 3.689, 21.372], [5.349, 5.103, 21.858], [7.301, 8.955, 19.279], [9.037, 9.244, 16.026], [5.348, 10.351, 21.872], [7.103, 6.215, 21.578], [5.817, 0.959, 17.693], [10.597, 3.686, 21.376], [1.848, 5.101, 21.858], [3.577, 9.19, 19.126], [10.68, 8.111, 15.417], [3.598, 0.963, 21.576], [9.283, 1.194, 18.089], [5.347, 8.977, 23.344], [8.726, 6.218, 17.738], [8.844, 3.728, 23.331], [9.52, 6.885, 13.771], [8.901, 7.635, 19.362], [10.599, 2.435, 22.96], [3.598, 8.937, 21.388], [5.345, 3.731, 23.329], [1.849, 10.349, 21.872], [3.013, 3.407, 15.279], [5.213, 2.448, 18.951], [10.277, 2.139, 16.639], [10.55, 8.813, 19.213], [7.5, 10.258, 17.641], [8.85, 5.101, 21.862], [1.848, 6.535, 23.389], [9.013, 10.225, 19.766], [5.349, 1.292, 23.388], [7.095, 3.691, 21.374], [7.096, 8.939, 21.388], [1.793, 9.833, 19.707], [10.409, 2.214, 19.297], [1.849, 1.291, 23.39], [1.851, 3.73, 23.329], [8.044, 7.779, 16.749], [3.599, 7.682, 22.968], [5.819, 2.001, 15.99], [8.854, 6.535, 23.392], [10.598, 0.958, 21.581], [7.1, 0.964, 21.578], [7.054, 5.089, 17.753], [8.016, 3.333, 15.366], [3.405, 8.731, 14.353], [6.405, 7.353, 18.743], [10.6, 6.213, 21.574], [10.596, 8.935, 21.387], [5.348, 6.536, 23.388], [6.905, 3.821, 19.237], [8.847, 10.349, 21.874], [7.099, 2.439, 22.959], [8.817, 4.785, 19.749], [3.503, 3.633, 19.017], [4.181, 10.246, 17.509], [4.719, 7.129, 16.356], [3.599, 2.44, 22.958], [5.471, 10.047, 19.668], [3.597, 6.216, 21.573], [5.578, 9.929, 15.485], [6.151, 2.549, 13.647], [1.756, 2.132, 16.0], [8.849, 1.29, 23.394], [10.6, 7.682, 22.968], [1.849, 8.977, 23.344], [7.1, 7.684, 22.969], [5.246, 4.958, 19.727], [8.844, 8.975, 23.345], [5.703, 4.657, 15.363], [2.613, 10.336, 13.347], [5.789, 1.115, 10.972], [3.773, 7.27, 18.966], [4.779, 7.74, 12.47], [10.046, 2.935, 12.046], [5.055, 6.333, 18.106], [10.562, 3.956, 19.368], [1.986, 3.896, 12.488], [6.866, 10.552, 13.04], [9.307, 5.741, 15.678], [10.234, 9.938, 17.54], [10.558, 7.806, 12.343], [7.819, 6.524, 12.77], [1.772, 4.64, 19.69], [2.502, 2.4, 17.859], [3.971, 4.824, 17.521], [4.08, 8.846, 15.98], [9.623, 3.911, 15.813], [5.689, 0.793, 14.248], [2.006, 6.223, 15.821], [10.933, 3.261, 14.566], [2.41, 8.59, 17.028]]}, "run_times": ["melt and quench of 2 cells with the learned potential PET-MAD, 64 runs (166 atoms): 2,059 to 6,243 s each on 4 vCPUs (AMD EPYC, Intel Xeon).", "r²SCAN relaxation, 128 runs (166 atoms): 95 to 902 s each on 16 vCPUs (AMD EPYC, Intel Xeon).", "HSE06 single point, 4 runs (166 atoms): 474 to 616 s each on 16 vCPUs (AMD EPYC)."]}